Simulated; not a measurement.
{"formula": "Mn3Ni5", "space_group": "Cmmm", "property": "plasma frequency and Fermi velocity", "method": {"name": "r²SCAN", "program": "The DFT code and BoltzTraP2 26.3.1", "known_error": "In our tests on 28 metals, its plasma frequencies missed the measured ones by 13% in the median and were mostly too high, most of all in the magnets Fe and FeSn, at 1.7 and 2.6 times the measured."}, "notes": ["BoltzTraP2 interpolated the bands from 350 irreducible k-points. The sums over the Fermi surface are at 300 K, without spin–orbit coupling. The plasma frequency is Drude's, unscreened. All electrons are taken to have one mean free path λ, which isn't calculated. Correlations that make electrons heavier are left out.", "These are the figures of the magnetic order that is given, and can change much with that order.", "The remaining notes are on the crystal's structure and ground state.", "r²SCAN can give a metal moments that are too large, or that the real one lacks, and can choose the wrong order.", "r²SCAN's large moments on Mn made several metals' volumes over 5% too large in our tests."], "structure": {"cell": {"a": 7.121, "b": 7.219, "c": 3.577}, "sites": [["Mn", "2a", 0, 0, 0], ["Mn", "4j", 0, 0.2573, 0.5], ["Ni", "2b", 0.5, 0, 0], ["Ni", "4e", 0.25, 0.25, 0], ["Ni", "4h", 0.2513, 0, 0.5]], "relaxed_in": "r²SCAN", "starting_structure": "a calculated one from the Alexandria database"}, "values": {"plasma_frequency_eV": 3.62, "rms_fermi_velocity_1e5_m_per_s": 3.03, "resistivity_times_mean_free_path_1e-16_ohm_m2": 13.6, "lowest_plasma_frequency_eV": 3.29, "highest_plasma_frequency_eV": 3.79, "resistivity_times_mean_free_path_along_best_axis_1e-16_ohm_m2": 11.1, "resistivity_times_mean_free_path_along_worst_axis_1e-16_ohm_m2": 17.7, "spin_polarisation_of_current_percent": 28}, "ground_state": {"method": "r²SCAN", "program": "dft", "energy_above_hull_meV_per_atom": 29, "magnetic_order": "ferrimagnetic"}, "notes_on_the_results": {"notes": ["The plasma frequency is 3.79 eV along c, 3.74 along b and 3.29 along a, with a root mean square of 3.62.", "The resistivity times λ is 11.1 × 10⁻¹⁶ Ω m² along c, 13.6 along b and 17.7 along a, with a harmonic mean of 13.6.", "The mean plasma frequency is 2.89 eV for the majority spin and 2.17 eV for the minority spin, which add in squares. In these sums the two spins have 0.15 and 0.48 states per eV and atom, with root-mean-square velocities of 4.96 and 2.09 × 10⁵ m/s. With one relaxation time, the current's spin polarisation is 28%, in favour of the majority spin."]}, "run_times": {"this_property": ["r²SCAN single point with band energies, 3 runs (8 atoms, 1,008 k-points, spin-polarised): from 17 s (bands at 142 k-points) to 20 s (bands at 320 k-points) on 16 vCPUs (AMD EPYC), summing to 55 s.", "BoltzTraP2, band interpolation and Boltzmann transport, 2 runs (8 atoms): 20 s (13 bands, 142 irreducible k-points) and 20 s (15 bands, 350 irreducible k-points) on 4 vCPUs (Intel Xeon).", "Together these used 17 vCPU-minutes."]}}